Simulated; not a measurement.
{"formula": "MnPd5P", "space_group": "P4/mmm", "property": "magnetic moments under pressure", "method": {"name": "r²SCAN, from cells of slightly less and more volume with the shape and atoms relaxed, at 0 K", "program": "dft", "known_error": "In our tests of r²SCAN on three strongly magnetic metals, the net moment's fall with pressure was within 12% of the measured one in two of them, but three times too small in YFe₂, and in 29 crystals whose d ln m/d ln V was 1 or more, another meta-GGA found no magnetic order in half, and typically differed by a factor of two in the rest."}, "notes": ["The remaining notes are on the crystal's structure and ground state.", "r²SCAN can give a metal moments that are too large, or that the real one lacks, and can choose the wrong order."], "structure": {"cell": {"a": 3.904, "c": 6.85}, "sites": [["Mn", "1a", 0, 0, 0], ["Pd", "1c", 0.5, 0.5, 0], ["Pd", "4i", 0, 0.5, 0.2937], ["P", "1d", 0.5, 0.5, 0.5]], "relaxed_in": "r²SCAN", "starting_structure": "a calculated one, made by putting other elements into a structure from the Materials Project or the Crystallography Open Database and relaxing it with the learned potential PET-OMat"}, "values": {"log_moment_slope_with_log_volume": 0.19, "hydrostatic_bulk_modulus_GPa": 170}, "ground_state": {"method": "r²SCAN", "program": "dft", "energy_above_hull_meV_per_atom": 0, "magnetic_order": "ferromagnetic"}, "notes_on_the_results": {"notes": ["With 2% less and more volume (steps of 0.02 in ln V), and the shape and atoms relaxed, in the same magnetic order, the pressure changes by +3.57 and −3.21 GPa, which is a bulk modulus of 170 GPa. Each 1% of volume changes a by 0.31% and c by 0.37%.", "The integral of the spin density's size, which is 0.72 μB per atom, changes by −0.38% when squeezed and by +0.39% when stretched, so d ln m/d ln V is 0.19. The net moment changes by −0.019 and +0.023 μB per formula unit."]}, "run_times": {"this_property": ["r²SCAN relaxation in a fixed cell, 5 runs (7 atoms, 810 k-points, spin-polarised): from 10 s (1 step) to 25 s (3 steps) on 16 vCPUs (Intel Xeon), summing to 82 s."]}}